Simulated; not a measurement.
{"formula": "CsBi3Se5", "space_group": "Pnma", "property": "effective masses", "method": {"name": "r²SCAN+rVV10 without spin–orbit coupling or phonons, as the bare bands' conductivity masses, averaged over each edge's carriers at 300 K", "program": "The DFT code and BoltzTraP2 26.3.1", "known_error": "Without spin–orbit coupling, masses in compounds of Tl, Pb, Bi, Po or At can be far off, and in our tests on two lead chalcogenides were about four times the measured ones or more."}, "notes": ["A carrier's mass is the harmonic mean over directions.", "The distance to the next band is the least at one k-point, among the states within 0.1 eV of the edge.", "Spin–orbit coupling on its heavy atoms can change the masses markedly.", "Values are capped at 50 mₑ. A heavier mass is only rough, and the interpolation's noise can make it far too light.", "Coordinates of k are in the reciprocal axes of the conventional cell.", "The remaining notes are on the crystal's structure and ground state.", "Without spin–orbit coupling, the gap in r²SCAN+rVV10 of a compound of Pb, Bi or Po can be far wider than the real one, as it is in PbTe and Bi₂Te₃.", "With spin–orbit coupling a gap in r²SCAN+rVV10 is usually too narrow, so it needn't be nearer the real one than the gap without."], "caution": "The crystal's structure or ground state is in some doubt; see the notes after the results.", "structure": {"cell": {"a": 22.584, "b": 4.148, "c": 12.421}, "sites": [["Cs", "4c", 0.2124, 0.25, 0.0108], ["Bi", "4c", 0.0252, 0.25, 0.1369], ["Bi", "4c", 0.1237, 0.25, 0.6968], ["Bi", "4c", 0.4254, 0.25, 0.9078], ["Se", "4c", 0.0623, 0.25, 0.9151], ["Se", "4c", 0.1558, 0.25, 0.4733], ["Se", "4c", 0.3004, 0.25, 0.2541], ["Se", "4c", 0.387, 0.25, 0.695], ["Se", "4c", 0.4805, 0.25, 0.1392]], "relaxed_in": "r²SCAN+rVV10", "starting_structure": "a measured one from the Crystallography Open Database"}, "values": {"electron_mass_mₑ": 0.25, "electron_masses_by_direction_mₑ": {"along c": 0.11, "along b": 0.29, "along a": "over 50"}, "electron_density_of_states_mass_mₑ": 0.75, "effective_density_of_conduction_states_at_300_K_per_cm3": 1.6e+19, "conduction_bottom_at": "zone-boundary point k = (0, 0, 0.5)", "distance_to_the_next_conduction_band_eV": 0.0, "hole_mass_mₑ": 2.1, "hole_masses_by_direction_mₑ": {"along b": 1.4, "along c": 1.9, "along a": 5.2}, "hole_density_of_states_mass_mₑ": 4.4, "effective_density_of_valence_states_at_300_K_per_cm3": 2.3e+20, "valence_top_at": "near k = (0, 0.17, 0.24)", "distance_to_the_next_valence_band_eV": 0.0}, "ground_state": {"method": "r²SCAN+rVV10", "program": "dft", "energy_above_hull_meV_per_atom": 0, "magnetic_order": "none"}, "notes_on_the_results": {"notes": ["Electrons, whose edge lies at the zone-boundary point k = (0, 0, 0.5): 0.11 mₑ along c, 0.29 along b and 280 along a, with a harmonic mean of 0.25. Their density-of-states mass, with all bands and valleys, is 0.75 mₑ. Two bands meet at the edge, to within 5 meV.", "The remaining notes are on the crystal's structure and ground state.", "The ground state's band edges weren't searched for again with spin–orbit coupling, so its gap with that may be too wide."]}, "run_times": {"this_property": ["r²SCAN+rVV10 single point with band energies, 7 runs (36 atoms, 10 k-points): from 26 s (bands at 2 k-points) to 7.2 min (bands at 320 k-points) on 16 vCPUs, summing to 21 min.", "BoltzTraP2, band interpolation and Boltzmann transport (36 atoms, 12 bands, 585 irreducible k-points): 10 s on 4 vCPUs (AMD EPYC).", "Together these used 5.5 vCPU-hours."]}}